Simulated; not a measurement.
{"material": "amorphous Ge₃₆Se₆₄", "family": "infrared chalcogenide glasses", "design": {"base": "Se", "second": "Ge", "second_percent": 36, "third": null, "third_percent": 0, "fourth": null, "fourth_percent": 0}, "nominal_atomic_percent": {"Ge": 36.0, "Se": 64.0}, "method": "One cell of this glass, which learned potentials quenched from the melt and DFT then relaxed. One cell's values scatter about the glass's. The melts were cooled under a load, which was chosen to bring six trial glasses near their measured densities. So fast a quench leaves more disorder than a real glass has, and the composition may really crystallise or unmix. VASP then calculated the cells in r²SCAN+rVV10 at one k-point, without spin. A cell counts as relaxed if no force is over 0.15 eV/Å. A learned potential proposes how the ions follow a strain or a field, and directions in which it slides are pinned. That can leave one cell's modulus a fifth too high. The moduli are Voigt's averages, an upper bound. Neighbours are counted within 0.4 Å of the sum of their covalent radii but not across four-membered rings, and their means are over the atoms. The mean bond length averages each kind of bond's median. The formation energy is from the elements' crystals and molecules, whose runs had their own cutoff and k-meshes, with no correction. The electrons' responses are plain r²SCAN's. The spectrum is of independent electrons on a finer mesh, with the empty bands raised by HSE06's shift. Tauc's line is fitted where α is 100,000 to 400,000 per cm. The index is at 1550 nm, from that spectrum alone. The index leaves out the defects' absorption, below the Tauc gap or under 0.25 eV in r²SCAN. A nearly gapless cell's index can be a fifth from the others'.", "check_against_measurements": {"summary": "Against measurements on chalcogenide films and glasses, this method's mean error, and its root-mean-square error in a change, were: density 3% low and 4% (32 cases, and 1 with no value); Young's modulus 14% low and 20% (32 cases); index 7% high and 11% (18 cases); dielectric constant κ 4% high and 24% (8 cases, and 2 with no value); Tauc gap 22% low and 29% (27 cases). Over amorphous materials of all sorts, they were 1% high and 2% for 50 bond lengths, and 1% high and 13% for 53 coordination numbers. Between like materials the Tauc gap did no better than predicting no change. There were too few cases to judge dielectric constant κ. No formation energy or thermal conductivity was compared.", "properties": {"density": {"bar": "met", "least_change_taken_as_resolved": "10%"}, "Young's modulus": {"bar": "missed, with an error in a change of 20%, against a bar of 13% and 44% for predicting no change", "least_change_taken_as_resolved": "22%"}, "refractive index": {"bar": "missed, with an error in a change of 11%, against a bar of 3.5% and 22% for predicting no change", "least_change_taken_as_resolved": "13%"}, "mean bond length": {"bar": "missed, with an error in a change of 2.7% among films, against a bar of 2% and 22% for predicting no change", "least_change_taken_as_resolved": "4%"}, "mean coordination number": {"bar": "missed, with an error in a change of 13% (15% among films), against a bar of 10% and 69% for predicting no change", "least_change_taken_as_resolved": "17%"}}, "failed": {"Tauc gap, between like materials": "an error in a change of 29%, against a bar of 9% and 24% for predicting no change"}}, "atoms_in_the_cell": {"Ge": 36, "Se": 64}, "density_g_per_cm3": 4.194, "youngs_modulus_gpa": 16.163, "mean_coordination": 2.72, "mean_bond_length_angstrom": 2.383, "formation_energy_ev_per_atom": -0.2, "static_dielectric_constant": 8.93, "refractive_index": 2.512, "tauc_gap_ev": 1.717, "bulk_modulus_gpa": 12.324, "shear_modulus_gpa": 6.307, "electronic_dielectric_constant": 6.115, "hse06_gap_between_levels_at_gamma_ev": 1.434, "failures": [], "structure_from_the_learned_potential": {"cubic_cell_side_angstrom": 14.466, "positions_angstrom": {"Ge": [[6.669, 14.087, 3.046], [10.535, 9.484, 9.884], [11.8, 11.879, 2.926], [3.522, 3.294, 14.063], [10.678, 2.651, 2.699], [1.601, 10.194, 12.727], [3.306, 11.465, 0.383], [10.452, 8.224, 13.329], [5.81, 8.958, 10.435], [1.353, 2.856, 11.17], [8.181, 8.161, 0.84], [4.495, 13.021, 2.623], [7.61, 5.703, 3.13], [8.958, 4.376, 5.627], [9.069, 3.572, 11.22], [12.533, 3.419, 10.595], [10.515, 12.39, 6.157], [7.596, 10.617, 7.542], [8.38, 11.031, 12.096], [14.231, 2.578, 1.765], [8.508, 13.854, 0.494], [13.687, 8.996, 11.428], [1.5, 6.402, 5.884], [3.924, 1.192, 9.118], [2.595, 5.204, 2.702], [14.098, 6.997, 3.645], [10.373, 3.034, 7.977], [3.395, 11.256, 7.48], [5.208, 6.361, 0.527], [4.035, 8.225, 7.777], [12.536, 9.357, 5.269], [14.124, 12.509, 6.288], [4.437, 14.358, 5.907], [11.049, 1.821, 13.713], [5.619, 2.902, 11.15], [13.236, 0.559, 4.099]], "Se": [[9.382, 1.781, 9.724], [3.944, 7.128, 2.351], [9.227, 8.035, 11.29], [4.069, 9.669, 5.866], [6.174, 7.55, 8.341], [11.06, 13.93, 4.259], [12.246, 12.262, 7.727], [3.296, 13.803, 0.754], [8.261, 12.393, 2.414], [6.402, 0.863, 5.042], [12.702, 2.82, 8.286], [10.37, 10.549, 4.613], [6.692, 4.884, 5.142], [3.384, 3.075, 1.95], [3.765, 5.516, 13.285], [9.726, 5.308, 7.653], [12.279, 8.277, 3.011], [6.203, 8.269, 13.999], [9.979, 5.117, 3.542], [3.497, 9.863, 9.469], [6.796, 4.692, 1.157], [12.541, 1.404, 11.924], [0.113, 0.342, 6.01], [10.63, 11.505, 11.059], [1.284, 10.282, 0.606], [5.278, 1.908, 13.254], [1.372, 8.031, 11.779], [14.099, 0.001, 2.035], [7.036, 4.799, 10.988], [7.653, 8.064, 3.147], [0.397, 5.628, 1.845], [11.973, 3.51, 0.67], [9.589, 9.994, 0.282], [10.885, 14.241, 0.454], [1.074, 11.548, 7.911], [2.573, 14.255, 10.465], [9.55, 2.108, 5.957], [12.85, 2.91, 4.036], [8.844, 2.576, 13.332], [12.657, 8.455, 9.414], [4.866, 10.771, 2.001], [2.982, 13.257, 4.444], [13.976, 11.33, 4.22], [6.222, 1.194, 9.603], [10.895, 5.071, 11.055], [3.768, 11.125, 12.548], [6.955, 11.092, 9.92], [12.771, 8.003, 13.383], [3.464, 3.517, 10.064], [9.643, 9.206, 7.746], [2.18, 6.749, 8.089], [8.552, 12.986, 7.147], [7.347, 1.251, 1.496], [13.67, 5.874, 5.731], [1.473, 8.288, 4.44], [5.02, 12.962, 7.755], [14.261, 11.285, 11.652], [7.552, 13.327, 12.908], [0.022, 4.761, 10.888], [1.457, 2.286, 13.458], [2.795, 4.627, 4.983], [0.668, 1.001, 9.818], [3.284, 1.715, 6.916], [9.583, 6.402, 0.096]]}}, "structure_relaxed_by_dft": {"cubic_cell_side_angstrom": 14.481, "positions_angstrom": {"Ge": [[6.641, 14.141, 2.939], [10.48, 9.376, 9.861], [11.502, 11.904, 2.874], [3.606, 3.444, 14.132], [10.703, 2.665, 2.785], [1.578, 10.266, 12.568], [3.232, 11.529, 0.334], [10.521, 8.217, 13.33], [5.481, 9.072, 10.527], [1.599, 3.135, 11.148], [8.267, 8.233, 0.888], [4.415, 13.154, 2.617], [7.698, 5.783, 3.228], [9.023, 4.447, 5.773], [9.106, 3.633, 11.308], [12.631, 3.487, 10.715], [10.477, 12.291, 6.203], [7.496, 10.618, 7.559], [8.292, 10.94, 12.114], [14.274, 2.504, 1.905], [8.521, 13.875, 0.355], [13.699, 8.957, 11.289], [1.325, 6.434, 5.901], [4.275, 0.544, 8.985], [2.595, 5.245, 2.766], [14.013, 7.028, 3.525], [10.475, 3.058, 8.104], [3.597, 10.939, 6.632], [5.288, 6.458, 0.648], [3.899, 7.928, 7.893], [12.463, 9.323, 5.098], [14.142, 12.223, 6.196], [4.525, 0.076, 5.943], [11.123, 1.844, 13.789], [5.507, 3.105, 11.132], [13.158, 0.432, 4.222]], "Se": [[9.509, 1.809, 9.861], [3.985, 7.164, 2.475], [9.232, 7.939, 11.346], [4.253, 8.559, 5.71], [5.831, 7.116, 8.9], [10.931, 13.929, 4.356], [12.268, 11.958, 7.655], [3.223, 13.871, 0.7], [8.211, 12.412, 2.274], [6.49, 0.932, 4.919], [12.81, 2.887, 8.393], [10.216, 10.504, 4.592], [6.787, 5.061, 5.289], [3.507, 3.169, 2.006], [3.891, 5.673, 13.39], [9.801, 5.332, 7.82], [12.202, 8.28, 2.787], [6.265, 8.368, 14.09], [10.05, 5.167, 3.668], [3.539, 9.984, 9.102], [6.888, 4.76, 1.268], [12.642, 1.452, 12.015], [0.024, 0.103, 6.108], [10.579, 11.383, 11.051], [1.204, 10.333, 0.441], [5.318, 2.07, 13.25], [1.416, 8.085, 11.64], [14.052, 14.414, 2.147], [7.119, 4.891, 11.071], [7.697, 8.135, 3.197], [0.417, 5.596, 1.801], [12.075, 3.497, 0.787], [9.731, 10.011, 0.291], [10.902, 14.279, 0.499], [1.174, 11.014, 7.45], [2.662, 14.393, 10.629], [9.605, 2.163, 6.074], [12.891, 2.818, 4.154], [8.942, 2.677, 13.454], [12.595, 8.35, 9.327], [4.655, 10.841, 2.096], [2.967, 13.631, 4.429], [13.785, 11.306, 4.008], [6.331, 1.368, 9.76], [10.951, 5.121, 11.13], [3.734, 11.254, 12.496], [6.891, 11.103, 9.946], [12.848, 8.01, 13.313], [3.551, 4.117, 10.187], [9.48, 9.107, 7.766], [1.832, 6.699, 8.164], [8.542, 12.963, 7.219], [7.353, 1.252, 1.376], [13.506, 5.891, 5.589], [1.376, 8.28, 4.395], [5.123, 13.14, 7.779], [14.224, 11.274, 11.456], [7.674, 13.372, 12.746], [0.028, 4.899, 10.994], [1.547, 2.516, 13.447], [2.68, 4.658, 5.055], [0.908, 1.244, 9.85], [3.434, 1.805, 7.156], [9.619, 6.425, 0.134]]}}, "run_times": ["melt and quench on a learned NEP in LAMMPS, and an anneal on PET-MAD-S 1.6, 6 runs (100 atoms): 1,339 to 1,362 s each on 4 vCPUs (AMD EPYC).", "r²SCAN+rVV10 relaxation in VASP, 6 runs (100 atoms): 632 to 1,674 s each on 16 vCPUs (AMD EPYC, Intel Xeon).", "r²SCAN response to a field in VASP, 4 runs (100 atoms): 1,299 to 1,549 s each on 16 vCPUs (AMD EPYC).", "r²SCAN+rVV10 force constants in VASP, 4 runs (100 atoms): 442 to 627 s each on 16 vCPUs (AMD EPYC, Intel Xeon).", "r²SCAN+rVV10 elastic constants in VASP, 6 runs (100 atoms): 721 to 1,380 s each on 16 vCPUs (AMD EPYC, Intel Xeon).", "HSE06 levels in VASP, 4 runs (100 atoms): 138 to 206 s each on 16 vCPUs (AMD EPYC).", "r²SCAN optical spectrum in VASP, 4 runs (100 atoms): 346 to 585 s each on 16 vCPUs (AMD EPYC, Intel Xeon)."]}